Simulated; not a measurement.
{"formula": "CdO", "space_group": "Fm-3m", "property": "point defect", "of": {"defect": "interstitial H"}, "method": {"name": "HSE06 supercell at one k-point, with the atoms relaxed from where r²SCAN left them after a search in PBEsol, and corrected for its size, with r²SCAN's changes of energy in a larger supercell of 128 atoms", "program": "VASP 6.6.1, with our DFT code for the band gap and the permittivities, and pydefect 0.10.1 for the correction", "known_error": "Hydrogen's levels were 0.09 eV from measured ones on average in eight semiconductors; those tests had no larger supercell, no relaxation in the hybrid and no host whose gap r²SCAN closes."}, "notes": ["A shallow level's depth isn't the hybrid's own, since the model takes its mass and permittivity from the study in r²SCAN.", "The remaining notes are on the crystal's structure and ground state.", "The gap of an oxide of Zn, Cd, In or tetravalent Sn in r²SCAN is often half the real one."], "caution": "Some of these results are doubtful; see the notes after them.", "values": {"host_band_gap_eV": 0.9, "stable_charges": [1, 0], "transition_levels": [{"charges": "+1/0", "above_valence_band_eV": 0.9, "below_conduction_band_eV": 0.0, "kind": "shallow donor"}]}, "structure": {"cell": {"a": 4.706}, "sites": [["Cd", "4a", 0, 0, 0], ["O", "4b", 0.5, 0.5, 0.5]], "relaxed_in": "r²SCAN", "starting_structure": "a measured one from the Crystallography Open Database"}, "ground_state": {"method": "r²SCAN", "program": "our DFT code", "energy_above_hull_meV_per_atom": 0, "magnetic_order": "none"}, "notes_on_the_results": {"notes": ["Charges from +1 to −1 were calculated, in a supercell of 54 atoms whose images lie 10.0 Å apart. There, at one mean-value k-point, away from Γ, VASP relaxed eight defect structures with PBEsol, and then, with r²SCAN, the best at each charge that the defect held. A relaxation stops, often at its first step in the second functional, once it is predicted to gain under 4 meV more in the first or 8 meV in the second, and that gain is counted. One that runs out of steps may have up to 50 meV left. The size correction (after Kumagai and Oba) uses a static permittivity of 17.4. That permittivity may not be converged.", "VASP then relaxed the perfect cell and two of the defect's structures in HSE06, on the same lattice. The perfect cell's atoms hardly moved. The valence-band top is the perfect cell's highest level, moved by r²SCAN's step from its k-point to the true top, and the gap of 0.9 eV is HSE06's by our DFT code.", "With r²SCAN, VASP also relaxed the states that are stable or nearly so in a larger supercell, of 128 atoms whose images lie 13.3 Å apart, and corrected them likewise. That changed their energies by −0.03 eV at +1. HSE06 wasn't run in that cell, and its energies at those charges are given the same changes.", "As the Fermi level rises through the gap, the defect's charge goes from +1 to 0. (+1/0) is shallow: no deeper state of its electron was found, and a hydrogen-like model with a calculated band mass of 0.15 free-electron masses binds it by under 0.01 eV. No negative state was found to be stable in the gap.", "Counting from the valence-band top, the study from r²SCAN's energies, in the same gap, has (+1/0) shallow, under 0.01 eV from the conduction-band bottom by a hydrogen-like model.", "At a charge of +1, it has 1 O at 0.96 Å.", "In HSE06 some of the charge is in a band at a charge of 0, so that state is left out.", "The defect's own relaxation in HSE06 gained 0.00 eV at +1.", "From H₂ gas at 1000 K and 1 bar, whatever else that would form, H⁺ costs −0.75 eV with the Fermi level at the valence-band top.", "These further numbers aren't settled. A state at a charge of 0 isn't counted, since some of the charge is in a band. If it is counted, then by HSE06's own states, at +1 and 0, (+1/0) lies 1.25 eV inside the conduction band. The energy of so spread an electron depends on the cell. At its one k-point, the perfect crystal's lowest empty level lies 1.58 eV above the conduction-band bottom, and the electron gains up to 0.19 eV by exchange with itself.", "With so narrow a gap in r²SCAN the bands are far from parabolic, so the band mass is rough, and so is a shallow level's depth. Only the nearest neighbours are listed, so longer bonds may be left out.", "The remaining notes are on the crystal's structure and ground state.", "Learned potentials relaxed some other structures of this formula and put them higher, and DFT didn't calculate them, so one may still be lower."]}, "run_times": {"this_property": ["Our DFT code, r²SCAN single point, 2 runs (2 atoms): 4 s (7×7×7 k-mesh) and 4 s (11×11×11 k-mesh) on 4 vCPUs (AMD EPYC).", "Our DFT code, r²SCAN single point with band energies, 3 runs (2 atoms): from 6 s (10×10×10 k-mesh, bands at 5 k-points) to 7 s (10×10×10 k-mesh, bands at 146 k-points) on 4 vCPUs (Intel Xeon), summing to 19 s.", "Our DFT code, HSE06 single point (2 atoms, 8×8×8 k-mesh): 4 s on 16 vCPUs (AMD EPYC).", "Our DFT code, r²SCAN DFPT Γ-point phonons, permittivity and Born charges with their ground state (2 atoms, 10×10×10 k-mesh, further k-points of its own for the field's response): 27 s on 4 vCPUs (Intel Xeon).", "pydefect, finite-size charge corrections, 10 runs: 2 s each on 4 vCPUs, summing to 20 s.", "Its runs, timed or not, include those on the perfect crystal, and the semilocal search for the defect's structures."]}}